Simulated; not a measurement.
{"formula": "Na2SnSiS4", "space_group": "Pmn2_1", "property": "Mössbauer parameters", "of": {"nucleus": "119Sn"}, "method": {"name": "r²SCAN+rVV10", "program": "dft", "known_error": "In our tests its isomer shifts missed 27 measured ones by 0.12 mm/s on average, and its splittings were typically a quarter off, and too large for tin(II)."}, "notes": ["The parameters are for atoms at rest. Velocities are for the γ ray of 23.87 keV. The splitting has the sign of eQVzz, for the excited level's tabulated quadrupole moment Q of −132 mb (Stone, IAEA, INDC(NDS)-0833, 2021).", "The isomer shift is against CaSnO₃ or SnO₂, from the density at the nucleus by a straight line that is fitted to the measured shifts of 27 sites. How well it ranks similar crystals hasn't been tested.", "Spin–orbit coupling is left out, which can move the gradients at and beside Sn. In our tests it moved some heavy elements' by next to nothing, and Bi's in Bi₂Se₃ by over half.", "The remaining notes are on the crystal's structure and ground state.", "The gap in r²SCAN+rVV10 is typically 20 to 30% too narrow, by our tests."], "structure": {"cell": {"a": 9.347, "b": 7.005, "c": 5.858}, "sites": [["Na", "4b", 0.2399, 0.1793, 0], ["Sn", "2a", 0, 0.7337, 0.014], ["Si", "2a", 0, 0.3557, 0.5624], ["S", "2a", 0, 0.3843, 0.9288], ["S", "2a", 0, 0.6483, 0.4495], ["S", "4b", 0.1895, 0.2064, 0.4769]], "relaxed_in": "r²SCAN+rVV10", "starting_structure": "a calculated one from the Alexandria database"}, "values": {"sites": {"Sn": {"isomer_shift_mm_per_s": 3.3, "quadrupole_splitting_mm_per_s": 1.87, "Vzz_1e21_V_per_m2": -21.9, "asymmetry": 0.41, "Vzz_axis": "at 23° to its shortest bond (to S)"}}}, "ground_state": {"method": "r²SCAN+rVV10", "program": "dft", "energy_above_hull_meV_per_atom": 47, "magnetic_order": "none"}, "notes_on_the_results": {"notes": ["By Löwdin's projections, Sn's valence shell holds 1.77 s and 1.77 p electrons, of which the p orbital along the axis of Vzz holds 0.73 electrons, and the two across it 0.52 each on average. These counts move charge from anions to cations, so they compare only between sites with like neighbours, and to about 0.03 electron. In our tests such counts followed large changes of a gradient, but not always those of about 10%. In a few test crystals an s electron was worth about +3.6 mm/s of shift, and a p electron −0.4."]}, "run_times": {"this_property": ["r²SCAN+rVV10 single point with electric field gradients (16 atoms, 96 k-points): 49 s on 4 vCPUs (Intel Xeon).", "r²SCAN+rVV10 single point (16 atoms, 96 k-points): 68 s on 4 vCPUs (Intel Xeon).", "Together these used 7.8 vCPU-minutes."]}}